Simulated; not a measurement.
{"formula": "Sc2Ni3Ru", "space_group": "R-3m", "property": "optical response and colour of a metal", "method": {"name": "r²SCAN", "program": "dft", "known_error": "In our tests on 21 metals, its reflectance near 633 nm missed the measured one by 4 percentage points in the median, but by 19 to 28 in copper, TiN and AuAl₂, and in an earlier test by 38 in VN."}, "notes": ["The spectrum is that of independent particles, without local fields or spin–orbit coupling. The free electrons' damping isn't calculated, but taken as 0.1 eV. The transitions between bands are smeared by 0.1 eV, and their lifetimes, which would smooth peaks and dips, are left out.", "A reflectance is a flat surface's at normal incidence, and the colour is that of its mirror reflection in daylight. They and ε are means over polarisations. The film is free-standing and has that mean ε, and the sunlight is AM1.5G. The sphere is far smaller than the wavelength, and a value for a range is a mean over photon energy.", "The lowest plasmon is taken as the first energy at which ε₁ rises through zero with an ε₂ under 2, or under 5 if that zero is sharp. The strongest peak of energy loss can lie far higher. Over 8 eV ε₁ often grazes zero, so the plasmon can be many eV wide, and another zero could have counted. Its energy hasn't been tested against measurement."], "structure": {"cell": {"a": 4.842, "c": 12.473}, "sites": [["Sc", "6c", 0, 0, 0.3762], ["Ni", "9d", 0.5, 0, 0.5], ["Ru", "3a", 0, 0, 0]], "relaxed_in": "r²SCAN", "starting_structure": "a calculated one from the Alexandria database"}, "values": {"unscreened_plasma_energy_of_free_electrons_eV": 3.68, "least_unscreened_plasma_energy_over_polarisations_eV": 3.56, "polarisation_of_plasmon_and_onset": "none, as they are those of the mean ε", "lowest_plasmon_eV": 9.74, "interband_onset_eV": null, "reflectance_percent": {"450 nm": 61, "550 nm": 62, "633 nm": 66, "650 nm": 66}, "permittivity_at_633_nm": {"ε1": -10, "ε2": 27}, "interband_ε2": {"0.5 eV": 102, "0.75 eV": 75, "1 eV": 47, "1.25 eV": 45, "1.5 eV": 35, "2 eV": 26, "3 eV": 13, "5 eV": 8.6}, "plasmonic_quality_−ε1/ε2_at_633_nm": 0.37, "colour_CIELAB": {"L*": 83, "a*": 2, "b*": 3, "C*": 3}, "sunlight_absorbed_by_an_opaque_piece_percent": 34, "daylight_through_a_10_nm_film_percent": 19, "width_of_hyperbolic_range_eV": 0.0, "absorption_of_a_small_sphere_in_water_um2_per_um3": {"400 to 700 nm": 14, "700 to 1350 nm": 3.6}, "mean_interband_ε2_from_800_to_2500_nm": 58}, "ground_state": {"method": "r²SCAN", "program": "dft", "energy_above_hull_meV_per_atom": 19, "magnetic_order": "none"}, "notes_on_the_results": {"notes": ["The free electrons' plasma energy is 3.68 eV (3.6 across c and 3.9 along c). With the transitions between bands, the lowest plasmon lies at 9.74 eV, where the mean ε₁ rises through zero and ε₂, with the free electrons' part, is 1.5.", "The mean ε₂ of the transitions between bands is already over 1 at 0.3 eV, the lowest energy that is looked at, so no onset is given. A clear window, in which it stays under 1 just above the plasmon, is looked for only where the plasmon lies under 5 eV.", "The absorption of a small sphere of it in water has no strong, clear peak between 0.5 and 5 eV, but rises to 62 μm² per μm³ by 5 eV. The sphere's plasmon needs ε₁ near −3.5 and a small ε₂.", "From 0.95 eV to 1.23 eV, ε₁ is negative for one polarisation and positive for another, and that is the widest of several such stretches. But to count as hyperbolic it has to be larger in size than ε₂ in both, and no such range is 0.05 eV wide. Within that stretch it comes nearest at 1.08 eV, where ε is 5.6 + 48i across c and −25 + 48i along c.", "The remaining notes are on the crystal's structure and ground state.", "Another structure of this formula, one from Alexandria in space group P6_3/mmc, lies 15 meV per atom below the crystal."]}, "run_times": {"this_property": ["r²SCAN single point with independent-particle optics (6 atoms, 9×9×9 k-mesh, 104 bands, k·p interpolation between the k-points): 67 s on 4 vCPUs (Intel Xeon)."]}}